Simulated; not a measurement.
{"material": "monolayer ZrNCl on Ni(100)", "family": "contacts to monolayer semiconductors", "design": {"channel": "ZrNCl", "contact": "Ni", "face": "(100)"}, "system": "monolayer ZrNCl on Ni(100)", "channel": "ZrNCl", "contact": "Ni", "contact_structure": "fcc", "contact_face": "(100)", "method": "One unstrained sheet on a slab of the contact, relaxed in r²SCAN+rVV10 by our DFT code, with 0.1 eV of Gaussian smearing, from a structure that the learned potential PET-MAD had chosen and relaxed. The free sheet's HSE06 band edges, with spin–orbit shifts from r²SCAN in VASP, are placed by the electrostatic potential at the sheet's innermost atoms. The values are the cells' weighted mean.", "check_against_measurements": {"summary": "Against published spectra of 18 monolayers on clean conductors (such as those of Bruix et al.), hole barriers were 0.20 eV off (root mean square, and 0.64 at worst), and the change from one channel to another 0.13 eV off, while three monolayer transistors' electron barriers (Xing et al. and Liu et al.) were 0.16 to 0.63 eV under the calculated ones. The change from one contact to another is much less sure: in those spectra it was 0.23 eV off, no better than predicting no change (0.20), and in devices, mostly of thicker flakes that were calculated as one sheet, it was 0.34 eV off against 0.42, a gain that rests on one laboratory's series, with only 5 of 14 large calculated changes measured at half their size or more. One more measured contact gave no result, as its relaxation didn't settle. A later comparison, with one spectrum each of MoSSe, WSSe, PtTe₂, phosphorene, arsenene and PbI₂ (such as that of Sakano et al.), was worse: their hole barriers were 0.38 eV off (0.73 for phosphorene), and a change of channel 0.41 eV, against 0.73 for predicting none. Beyond those, only the dichalcogenides of Mo and W, PtSe₂, InSe and GaSe were compared. The other properties, the metallic compounds and most of the other contacts weren't.", "properties": {"electron barrier": {"bar": "missed, with an error of 0.23 eV in a change of contact in spectra, against 0.20 for predicting no change, though it met the bar in devices and, over all the spectra, for a change of channel", "least_change_taken_as_resolved": "0.45 eV"}, "hole barrier": {"bar": "missed, with an error of 0.23 eV in a change of contact in spectra, against 0.20 for predicting no change, though it met the bar in devices and, over all the spectra, for a change of channel", "least_change_taken_as_resolved": "0.45 eV"}}, "failed": {"a barrier's change between two contacts, against spectra": "an error in a change of 0.23 eV, against a bar of 0.40 and 0.20 for predicting no change, though it beat that against devices"}}, "limits": "This is an ideal, clean and static contact to an undoped sheet, unlike a metal that is evaporated straight onto one. The free sheet's edges are moved rigidly, which leaves out the contact's screening of the gap and the mixing of their states. Barriers read from transistors can be far lower. Only pure Fe, Co and Ni have spin, and no charge density wave is looked for, though a contact's free top layer can relax into one. The sheet can shift one thin slab's work function by up to about 0.3 eV.", "caution": "Some of these results are doubtful; see the notes after them.", "definitions": "The electron barrier is the sheet's conduction edge less the Fermi level, and the hole barrier the Fermi level less its valence edge. The spacing is between the two facing planes of atoms. The work of separation parts the two without letting either relax.", "free_sheet": {"structure": "β", "lattice_A": [3.604, 3.604], "ionisation_energy_eV": 7.379, "electron_affinity_eV": 4.498}, "values": {"electron_barrier_eV": 0.064, "hole_barrier_eV": 2.817, "work_function_of_slab_underside_eV": 5.071, "vacuum_level_change_on_adding_sheet_eV": -0.416, "rigid_work_of_separation_J_per_m2": 0.529, "spacing_between_outer_planes_A": 2.463}, "cells": [{"contact_thickness": "5 planes", "contact_strains": [0.0187, -0.0198], "area_A2": 89.97, "weight": 0.5, "values": {"electron_barrier_eV": 0.064, "hole_barrier_eV": 2.817, "work_function_of_slab_underside_eV": 5.072, "vacuum_level_change_on_adding_sheet_eV": -0.419, "rigid_work_of_separation_J_per_m2": 0.517, "spacing_between_outer_planes_A": 2.475}, "largest_force_eV_per_A": 0.011, "structure_from_learned_potential": {"cell_A": [[7.207, 0.0, 0.0], [0.0, 12.483, 0.0], [0.0, 0.0, 29.465]], "symbols": ["Zr", "Zr", "N", "N", "Cl", "Cl", "Zr", "Zr", "N", "N", "Cl", "Cl", "Zr", "Zr", "N", "N", "Cl", "Cl", "Zr", "Zr", "N", "N", "Cl", "Cl", "Zr", "Zr", "N", "N", "Cl", "Cl", "Zr", "Zr", "N", "N", "Cl", "Cl", "Zr", "Zr", "N", "N", "Cl", "Cl", "Zr", "Zr", "N", "N", "Cl", "Cl", "Ni", "Ni", "Ni", "Ni", "Ni", "Ni", "Ni", "Ni", "Ni", "Ni", "Ni", "Ni", "Ni", "Ni", "Ni", "Ni", "Ni", "Ni", "Ni", "Ni", "Ni", "Ni", "Ni", "Ni", "Ni", "Ni", "Ni", "Ni", "Ni", "Ni", "Ni", "Ni", "Ni", "Ni", "Ni", "Ni", "Ni", "Ni", "Ni", "Ni", "Ni", "Ni", "Ni", "Ni", "Ni", "Ni", "Ni", "Ni", "Ni", "Ni", "Ni", "Ni", "Ni", "Ni", "Ni", "Ni", "Ni", "Ni", "Ni", "Ni", "Ni", "Ni", "Ni", "Ni", "Ni", "Ni", "Ni", "Ni", "Ni", "Ni", "Ni", "Ni", "Ni", "Ni", "Ni"], "positions_A": [[5.4, 2.105, 20.644], [7.2, 3.155, 18.054], [5.405, 2.113, 18.427], [7.199, 3.144, 20.185], [5.395, 4.172, 22.455], [5.339, 4.257, 16.132], [9.001, 2.105, 20.644], [10.802, 3.157, 18.053], [8.993, 2.113, 18.429], [10.803, 3.141, 20.184], [8.998, 4.172, 22.455], [9.055, 4.257, 16.132], [7.201, 5.226, 20.661], [9.003, 6.268, 18.068], [7.2, 5.224, 18.451], [8.998, 6.262, 20.206], [7.196, 7.308, 22.465], [7.198, 7.314, 16.171], [5.398, 8.349, 20.664], [7.198, 9.376, 18.059], [5.396, 8.34, 18.462], [7.199, 9.388, 20.196], [5.396, 10.439, 22.452], [5.353, 10.375, 16.143], [10.804, 5.227, 20.662], [12.602, 6.268, 18.069], [10.804, 5.236, 18.466], [12.608, 6.263, 20.206], [10.8, 7.304, 22.465], [10.798, 7.345, 16.102], [9.002, 8.348, 20.664], [10.801, 9.38, 18.063], [9.001, 8.34, 18.462], [10.803, 9.385, 20.203], [8.994, 10.439, 22.452], [9.038, 10.374, 16.142], [7.199, 11.47, 20.643], [9.004, 12.506, 18.043], [7.197, 11.459, 18.425], [8.997, 12.511, 20.178], [7.195, 13.547, 22.443], [7.198, 13.498, 16.092], [10.803, 11.469, 20.649], [12.597, 12.505, 18.043], [10.801, 11.461, 18.453], [12.606, 12.512, 20.178], [10.799, 13.546, 22.443], [10.796, 13.521, 16.178], [4.822, 10.013, 13.89], [4.8, 7.478, 13.85], [4.828, 4.95, 13.87], [4.803, 2.475, 13.719], [4.796, 0.019, 13.75], [2.384, 10.014, 13.89], [2.408, 7.478, 13.854], [2.382, 4.951, 13.87], [2.406, 2.476, 13.719], [2.414, 0.021, 13.754], [-0.0, 9.993, 13.765], [-0.0, 7.482, 13.894], [0.001, 4.984, 13.728], [0.002, 2.518, 13.756], [0.0, 0.017, 13.841], [6.008, 11.239, 12.123], [5.998, 8.725, 12.149], [5.995, 6.259, 12.136], [6.002, 3.748, 12.093], [6.015, 1.239, 12.093], [3.603, 11.201, 12.127], [3.603, 8.755, 12.167], [3.603, 6.218, 12.164], [3.603, 3.772, 12.112], [3.603, 1.243, 12.074], [1.2, 11.241, 12.124], [1.209, 8.725, 12.149], [1.212, 6.26, 12.137], [1.206, 3.749, 12.093], [1.193, 1.239, 12.094], [0.0, 0.0, 10.395], [0.0, 9.987, 10.395], [0.0, 7.49, 10.395], [0.0, 4.993, 10.395], [0.0, 2.497, 10.395], [4.805, 0.0, 10.395], [4.805, 9.987, 10.395], [4.805, 7.49, 10.395], [4.805, 4.993, 10.395], [4.805, 2.497, 10.395], [2.402, 0.0, 10.395], [2.402, 9.987, 10.395], [2.402, 7.49, 10.395], [2.402, 4.993, 10.395], [2.402, 2.497, 10.395], [1.201, 1.248, 8.668], [1.201, 11.235, 8.668], [1.201, 8.738, 8.668], [1.201, 6.242, 8.668], [1.201, 3.745, 8.668], [6.006, 1.248, 8.668], [6.006, 11.235, 8.668], [6.006, 8.738, 8.668], [6.006, 6.242, 8.668], [6.006, 3.745, 8.668], [3.604, 1.248, 8.668], [3.604, 11.235, 8.668], [3.604, 8.738, 8.668], [3.604, 6.242, 8.668], [3.604, 3.745, 8.668], [2.402, 2.497, 7.0], [2.402, 0.0, 7.0], [2.402, 9.987, 7.0], [2.402, 7.49, 7.0], [2.402, 4.993, 7.0], [0.0, 2.497, 7.0], [0.0, 0.0, 7.0], [0.0, 9.987, 7.0], [0.0, 7.49, 7.0], [0.0, 4.993, 7.0], [4.805, 2.497, 7.0], [4.805, 0.0, 7.0], [4.805, 9.987, 7.0], [4.805, 7.49, 7.0], [4.805, 4.993, 7.0]]}, "structure_after_dft": {"cell_A": [[7.207, 0.0, 0.0], [0.0, 12.483, 0.0], [0.0, 0.0, 29.465]], "symbols": ["Zr", "Zr", "N", "N", "Cl", "Cl", "Zr", "Zr", "N", "N", "Cl", "Cl", "Zr", "Zr", "N", "N", "Cl", "Cl", "Zr", "Zr", "N", "N", "Cl", "Cl", "Zr", "Zr", "N", "N", "Cl", "Cl", "Zr", "Zr", "N", "N", "Cl", "Cl", "Zr", "Zr", "N", "N", "Cl", "Cl", "Zr", "Zr", "N", "N", "Cl", "Cl", "Ni", "Ni", "Ni", "Ni", "Ni", "Ni", "Ni", "Ni", "Ni", "Ni", "Ni", "Ni", "Ni", "Ni", "Ni", "Ni", "Ni", "Ni", "Ni", "Ni", "Ni", "Ni", "Ni", "Ni", "Ni", "Ni", "Ni", "Ni", "Ni", "Ni", "Ni", "Ni", "Ni", "Ni", "Ni", "Ni", "Ni", "Ni", "Ni", "Ni", "Ni", "Ni", "Ni", "Ni", "Ni", "Ni", "Ni", "Ni", "Ni", "Ni", "Ni", "Ni", "Ni", "Ni", "Ni", "Ni", "Ni", "Ni", "Ni", "Ni", "Ni", "Ni", "Ni", "Ni", "Ni", "Ni", "Ni", "Ni", "Ni", "Ni", "Ni", "Ni", "Ni", "Ni", "Ni"], "positions_A": [[5.4, 2.109, 20.719], [7.2, 3.158, 18.134], [5.405, 2.116, 18.53], [7.2, 3.154, 20.274], [5.4, 4.183, 22.534], [5.368, 4.234, 16.244], [9.001, 2.109, 20.719], [10.804, 3.154, 18.134], [8.995, 2.115, 18.53], [10.804, 3.147, 20.276], [9.001, 4.183, 22.534], [9.032, 4.233, 16.245], [7.2, 5.232, 20.731], [9.007, 6.269, 18.144], [7.2, 5.236, 18.539], [9.002, 6.27, 20.288], [7.2, 7.313, 22.538], [7.201, 7.324, 16.235], [5.399, 8.352, 20.73], [7.2, 9.384, 18.134], [5.401, 8.346, 18.544], [7.2, 9.392, 20.278], [5.401, 10.439, 22.528], [5.369, 10.391, 16.228], [10.804, 5.229, 20.734], [12.601, 6.269, 18.144], [10.804, 5.235, 18.554], [12.607, 6.27, 20.288], [10.804, 7.311, 22.539], [10.803, 7.335, 16.237], [9.002, 8.352, 20.731], [10.804, 9.386, 18.136], [9.0, 8.346, 18.544], [10.804, 9.388, 20.284], [9.0, 10.438, 22.528], [9.032, 10.391, 16.228], [7.2, 11.472, 20.714], [9.007, 12.515, 18.127], [7.2, 11.465, 18.518], [9.0, 12.513, 20.268], [7.2, 13.552, 22.523], [7.201, 13.516, 16.218], [10.804, 11.471, 20.72], [12.601, 12.515, 18.127], [10.804, 11.465, 18.539], [12.608, 12.513, 20.268], [10.804, 13.55, 22.524], [10.803, 13.541, 16.285], [4.804, 9.996, 13.846], [4.814, 7.49, 13.795], [4.808, 4.993, 13.793], [4.803, 2.482, 13.7], [4.8, 0.007, 13.705], [2.403, 9.996, 13.845], [2.394, 7.49, 13.796], [2.4, 4.993, 13.791], [2.405, 2.483, 13.7], [2.408, 0.007, 13.706], [-0.0, 9.975, 13.72], [0.0, 7.485, 13.88], [0.0, 5.002, 13.702], [0.0, 2.518, 13.721], [0.0, -0.013, 13.781], [6.011, 11.238, 12.084], [6.0, 8.722, 12.096], [5.997, 6.258, 12.085], [6.008, 3.746, 12.069], [6.008, 1.243, 12.062], [3.604, 11.212, 12.075], [3.604, 8.772, 12.113], [3.604, 6.216, 12.107], [3.604, 3.759, 12.066], [3.604, 1.251, 12.049], [1.196, 11.239, 12.085], [1.208, 8.722, 12.096], [1.21, 6.259, 12.084], [1.2, 3.746, 12.069], [1.2, 1.243, 12.062], [0.0, 0.0, 10.333], [0.0, 9.987, 10.333], [0.0, 7.49, 10.333], [0.0, 4.993, 10.333], [0.0, 2.497, 10.333], [4.805, 0.0, 10.333], [4.805, 9.987, 10.333], [4.805, 7.49, 10.333], [4.805, 4.993, 10.333], [4.805, 2.497, 10.333], [2.402, 0.0, 10.333], [2.402, 9.987, 10.333], [2.402, 7.49, 10.333], [2.402, 4.993, 10.333], [2.402, 2.497, 10.333], [1.201, 1.248, 8.578], [1.201, 11.235, 8.578], [1.201, 8.738, 8.578], [1.201, 6.242, 8.578], [1.201, 3.745, 8.578], [6.006, 1.248, 8.578], [6.006, 11.235, 8.578], [6.006, 8.738, 8.578], [6.006, 6.242, 8.578], [6.006, 3.745, 8.578], [3.604, 1.248, 8.578], [3.604, 11.235, 8.578], [3.604, 8.738, 8.578], [3.604, 6.242, 8.578], [3.604, 3.745, 8.578], [2.402, 2.497, 6.909], [2.402, 0.0, 6.909], [2.402, 9.987, 6.909], [2.402, 7.49, 6.909], [2.402, 4.993, 6.909], [0.0, 2.497, 6.909], [0.0, 0.0, 6.909], [0.0, 9.987, 6.909], [0.0, 7.49, 6.909], [0.0, 4.993, 6.909], [4.805, 2.497, 6.909], [4.805, 0.0, 6.909], [4.805, 9.987, 6.909], [4.805, 7.49, 6.909], [4.805, 4.993, 6.909]]}}, {"contact_thickness": "6 planes", "contact_strains": [0.0187, -0.0198], "area_A2": 89.97, "weight": 0.5, "values": {"electron_barrier_eV": 0.064, "hole_barrier_eV": 2.817, "work_function_of_slab_underside_eV": 5.071, "vacuum_level_change_on_adding_sheet_eV": -0.413, "rigid_work_of_separation_J_per_m2": 0.54, "spacing_between_outer_planes_A": 2.452}, "largest_force_eV_per_A": 0.016, "structure_from_learned_potential": {"cell_A": [[7.207, 0.0, 0.0], [0.0, 12.483, 0.0], [0.0, 0.0, 31.195]], "symbols": ["Zr", "Zr", "N", "N", "Cl", "Cl", "Zr", "Zr", "N", "N", "Cl", "Cl", "Zr", "Zr", "N", "N", "Cl", "Cl", "Zr", "Zr", "N", "N", "Cl", "Cl", "Zr", "Zr", "N", "N", "Cl", "Cl", "Zr", "Zr", "N", "N", "Cl", "Cl", "Zr", "Zr", "N", "N", "Cl", "Cl", "Zr", "Zr", "N", "N", "Cl", "Cl", "Ni", "Ni", "Ni", "Ni", "Ni", "Ni", "Ni", "Ni", "Ni", "Ni", "Ni", "Ni", "Ni", "Ni", "Ni", "Ni", "Ni", "Ni", "Ni", "Ni", "Ni", "Ni", "Ni", "Ni", "Ni", "Ni", "Ni", "Ni", "Ni", "Ni", "Ni", "Ni", "Ni", "Ni", "Ni", "Ni", "Ni", "Ni", "Ni", "Ni", "Ni", "Ni", "Ni", "Ni", "Ni", "Ni", "Ni", "Ni", "Ni", "Ni", "Ni", "Ni", "Ni", "Ni", "Ni", "Ni", "Ni", "Ni", "Ni", "Ni", "Ni", "Ni", "Ni", "Ni", "Ni", "Ni", "Ni", "Ni", "Ni", "Ni", "Ni", "Ni", "Ni", "Ni", "Ni", "Ni", "Ni", "Ni", "Ni", "Ni", "Ni", "Ni", "Ni", "Ni", "Ni", "Ni", "Ni", "Ni", "Ni", "Ni"], "positions_A": [[0.028, 1.487, 22.373], [1.833, 2.524, 19.772], [0.027, 1.476, 20.155], [1.826, 2.53, 21.906], [0.023, 3.564, 24.173], [0.022, 3.515, 17.822], [3.631, 1.486, 22.379], [5.426, 2.523, 19.773], [3.63, 1.478, 20.183], [5.435, 2.528, 21.908], [3.626, 3.563, 24.172], [3.632, 3.539, 17.911], [1.827, 4.606, 22.373], [3.629, 5.657, 19.783], [1.82, 4.615, 20.157], [3.629, 5.642, 21.914], [1.823, 6.672, 24.185], [1.877, 6.758, 17.862], [0.026, 7.727, 22.392], [1.828, 8.769, 19.799], [0.026, 7.726, 20.182], [1.823, 8.764, 21.937], [0.022, 9.81, 24.195], [0.024, 9.814, 17.902], [5.434, 4.606, 22.374], [7.232, 5.656, 19.784], [5.44, 4.614, 20.159], [7.233, 5.645, 21.915], [5.427, 6.672, 24.185], [5.37, 6.759, 17.864], [3.63, 7.728, 22.393], [5.428, 8.769, 19.799], [3.628, 7.736, 20.197], [5.433, 8.764, 21.938], [3.625, 9.806, 24.195], [3.631, 9.845, 17.833], [1.829, 10.85, 22.394], [3.63, 11.881, 19.792], [1.829, 10.841, 20.192], [3.63, 11.886, 21.934], [1.822, 12.941, 24.181], [1.866, 12.875, 17.873], [5.433, 10.85, 22.394], [7.233, 11.876, 19.789], [5.432, 10.84, 20.193], [7.234, 11.89, 21.926], [5.431, 12.94, 24.181], [5.388, 12.875, 17.871], [4.8, 9.975, 15.585], [4.829, 7.447, 15.597], [4.804, 4.971, 15.446], [4.796, 2.517, 15.477], [4.826, 0.028, 15.616], [2.407, 9.975, 15.577], [2.383, 7.447, 15.6], [2.407, 4.971, 15.445], [2.414, 2.517, 15.475], [2.387, 0.026, 15.617], [0.002, 9.979, 15.622], [0.001, 7.48, 15.456], [0.002, 5.014, 15.481], [0.003, 2.514, 15.565], [0.002, 0.007, 15.492], [5.999, 11.22, 13.878], [5.996, 8.757, 13.866], [6.002, 6.246, 13.821], [6.015, 3.735, 13.82], [6.009, 1.253, 13.851], [3.605, 11.251, 13.896], [3.605, 8.716, 13.893], [3.604, 6.27, 13.84], [3.604, 3.74, 13.8], [3.605, 1.213, 13.854], [1.21, 11.221, 13.876], [1.213, 8.754, 13.865], [1.206, 6.247, 13.82], [1.194, 3.736, 13.82], [1.201, 1.252, 13.85], [0.0, 0.0, 12.122], [0.0, 9.987, 12.122], [0.0, 7.49, 12.122], [0.0, 4.993, 12.122], [0.0, 2.497, 12.122], [4.805, 0.0, 12.122], [4.805, 9.987, 12.122], [4.805, 7.49, 12.122], [4.805, 4.993, 12.122], [4.805, 2.497, 12.122], [2.402, 0.0, 12.122], [2.402, 9.987, 12.122], [2.402, 7.49, 12.122], [2.402, 4.993, 12.122], [2.402, 2.497, 12.122], [1.201, 1.248, 10.395], [1.201, 11.235, 10.395], [1.201, 8.738, 10.395], [1.201, 6.242, 10.395], [1.201, 3.745, 10.395], [6.006, 1.248, 10.395], [6.006, 11.235, 10.395], [6.006, 8.738, 10.395], [6.006, 6.242, 10.395], [6.006, 3.745, 10.395], [3.604, 1.248, 10.395], [3.604, 11.235, 10.395], [3.604, 8.738, 10.395], [3.604, 6.242, 10.395], [3.604, 3.745, 10.395], [2.402, 2.497, 8.668], [2.402, 0.0, 8.668], [2.402, 9.987, 8.668], [2.402, 7.49, 8.668], [2.402, 4.993, 8.668], [0.0, 2.497, 8.668], [0.0, 0.0, 8.668], [0.0, 9.987, 8.668], [0.0, 7.49, 8.668], [0.0, 4.993, 8.668], [4.805, 2.497, 8.668], [4.805, 0.0, 8.668], [4.805, 9.987, 8.668], [4.805, 7.49, 8.668], [4.805, 4.993, 8.668], [3.604, 3.745, 7.0], [3.604, 1.248, 7.0], [3.604, 11.235, 7.0], [3.604, 8.738, 7.0], [3.604, 6.242, 7.0], [1.201, 3.745, 7.0], [1.201, 1.248, 7.0], [1.201, 11.235, 7.0], [1.201, 8.738, 7.0], [1.201, 6.242, 7.0], [6.006, 3.745, 7.0], [6.006, 1.248, 7.0], [6.006, 11.235, 7.0], [6.006, 8.738, 7.0], [6.006, 6.242, 7.0]]}, "structure_after_dft": {"cell_A": [[7.207, 0.0, 0.0], [0.0, 12.483, 0.0], [0.0, 0.0, 31.195]], "symbols": ["Zr", "Zr", "N", "N", "Cl", "Cl", "Zr", "Zr", "N", "N", "Cl", "Cl", "Zr", "Zr", "N", "N", "Cl", "Cl", "Zr", "Zr", "N", "N", "Cl", "Cl", "Zr", "Zr", "N", "N", "Cl", "Cl", "Zr", "Zr", "N", "N", "Cl", "Cl", "Zr", "Zr", "N", "N", "Cl", "Cl", "Zr", "Zr", "N", "N", "Cl", "Cl", "Ni", "Ni", "Ni", "Ni", "Ni", "Ni", "Ni", "Ni", "Ni", "Ni", "Ni", "Ni", "Ni", "Ni", "Ni", "Ni", "Ni", "Ni", "Ni", "Ni", "Ni", "Ni", "Ni", "Ni", "Ni", "Ni", "Ni", "Ni", "Ni", "Ni", "Ni", "Ni", "Ni", "Ni", "Ni", "Ni", "Ni", "Ni", "Ni", "Ni", "Ni", "Ni", "Ni", "Ni", "Ni", "Ni", "Ni", "Ni", "Ni", "Ni", "Ni", "Ni", "Ni", "Ni", "Ni", "Ni", "Ni", "Ni", "Ni", "Ni", "Ni", "Ni", "Ni", "Ni", "Ni", "Ni", "Ni", "Ni", "Ni", "Ni", "Ni", "Ni", "Ni", "Ni", "Ni", "Ni", "Ni", "Ni", "Ni", "Ni", "Ni", "Ni", "Ni", "Ni", "Ni", "Ni", "Ni", "Ni", "Ni", "Ni"], "positions_A": [[0.017, 1.492, 22.44], [1.824, 2.534, 19.854], [0.017, 1.484, 20.243], [1.817, 2.533, 21.993], [0.017, 3.572, 24.248], [0.016, 3.53, 17.936], [3.621, 1.491, 22.447], [5.418, 2.534, 19.854], [3.621, 1.484, 20.264], [5.425, 2.533, 21.994], [3.621, 3.57, 24.249], [3.622, 3.559, 18.005], [1.818, 4.612, 22.443], [3.621, 5.658, 19.861], [1.812, 4.619, 20.251], [3.621, 5.649, 22.002], [1.818, 6.683, 24.26], [1.851, 6.744, 17.964], [0.017, 7.734, 22.458], [1.824, 8.773, 19.875], [0.017, 7.738, 20.265], [1.818, 8.772, 22.018], [0.017, 9.816, 24.267], [0.016, 9.828, 17.969], [5.424, 4.612, 22.444], [7.224, 5.662, 19.861], [5.43, 4.619, 20.252], [7.225, 5.655, 21.999], [5.424, 6.683, 24.26], [5.388, 6.745, 17.964], [3.621, 7.731, 22.461], [5.418, 8.772, 19.875], [3.62, 7.738, 20.281], [5.424, 8.772, 22.018], [3.621, 9.813, 24.268], [3.623, 9.841, 17.97], [1.819, 10.855, 22.46], [3.621, 11.888, 19.868], [1.817, 10.849, 20.274], [3.621, 11.892, 22.014], [1.817, 12.944, 24.256], [1.85, 12.889, 17.956], [5.424, 10.855, 22.46], [7.225, 11.886, 19.865], [5.425, 10.849, 20.275], [7.225, 11.896, 22.008], [5.425, 12.944, 24.256], [5.391, 12.889, 17.956], [4.812, 9.986, 15.535], [4.807, 7.483, 15.554], [4.803, 4.981, 15.443], [4.802, 2.502, 15.453], [4.805, 0.016, 15.598], [2.396, 9.984, 15.533], [2.401, 7.482, 15.555], [2.404, 4.98, 15.443], [2.406, 2.501, 15.451], [2.402, 0.015, 15.601], [0.0, 9.983, 15.624], [0.001, 7.5, 15.449], [0.0, 5.018, 15.467], [0.0, 2.487, 15.533], [0.0, -0.008, 15.464], [6.0, 11.22, 13.841], [5.999, 8.757, 13.83], [6.007, 6.245, 13.814], [6.008, 3.74, 13.808], [6.01, 1.253, 13.828], [3.604, 11.266, 13.858], [3.604, 8.708, 13.856], [3.604, 6.256, 13.811], [3.604, 3.744, 13.796], [3.604, 1.221, 13.82], [1.207, 11.221, 13.84], [1.209, 8.756, 13.83], [1.2, 6.245, 13.814], [1.2, 3.74, 13.808], [1.197, 1.252, 13.828], [0.0, 0.0, 12.082], [0.0, 9.987, 12.082], [0.0, 7.49, 12.082], [0.0, 4.993, 12.082], [0.0, 2.497, 12.082], [4.805, 0.0, 12.082], [4.805, 9.987, 12.082], [4.805, 7.49, 12.082], [4.805, 4.993, 12.082], [4.805, 2.497, 12.082], [2.402, 0.0, 12.082], [2.402, 9.987, 12.082], [2.402, 7.49, 12.082], [2.402, 4.993, 12.082], [2.402, 2.497, 12.082], [1.201, 1.248, 10.347], [1.201, 11.235, 10.347], [1.201, 8.738, 10.347], [1.201, 6.242, 10.347], [1.201, 3.745, 10.347], [6.006, 1.248, 10.347], [6.006, 11.235, 10.347], [6.006, 8.738, 10.347], [6.006, 6.242, 10.347], [6.006, 3.745, 10.347], [3.604, 1.248, 10.347], [3.604, 11.235, 10.347], [3.604, 8.738, 10.347], [3.604, 6.242, 10.347], [3.604, 3.745, 10.347], [2.402, 2.497, 8.597], [2.402, 0.0, 8.597], [2.402, 9.987, 8.597], [2.402, 7.49, 8.597], [2.402, 4.993, 8.597], [0.0, 2.497, 8.597], [0.0, 0.0, 8.597], [0.0, 9.987, 8.597], [0.0, 7.49, 8.597], [0.0, 4.993, 8.597], [4.805, 2.497, 8.597], [4.805, 0.0, 8.597], [4.805, 9.987, 8.597], [4.805, 7.49, 8.597], [4.805, 4.993, 8.597], [3.604, 3.745, 6.927], [3.604, 1.248, 6.927], [3.604, 11.235, 6.927], [3.604, 8.738, 6.927], [3.604, 6.242, 6.927], [1.201, 3.745, 6.927], [1.201, 1.248, 6.927], [1.201, 11.235, 6.927], [1.201, 8.738, 6.927], [1.201, 6.242, 6.927], [6.006, 3.745, 6.927], [6.006, 1.248, 6.927], [6.006, 11.235, 6.927], [6.006, 8.738, 6.927], [6.006, 6.242, 6.927]]}}], "notes_on_the_results": {"notes": ["in the slab's own method the sheet's conduction edge lies at −0.19 eV from the Fermi level, so with 0.1 eV of smearing electrons enter that band and hold the Fermi level there; the electron barrier uses HSE06's edge with its spin–orbit shift, which lies at +0.26 eV from that one", "some of the sheet's atoms lie about a bond's length from the contact's, so mixed states may lie in its gap"]}, "run_times": ["starting structure from the learned potential PET-MAD, 2 runs (123 to 138 atoms): 98 to 107 s each on 16 vCPUs (AMD EPYC).", "r²SCAN+rVV10 relaxation in our DFT code, 3 runs (123 to 138 atoms): 3,584 to 6,346 s each on 60 vCPUs (AMD EPYC, Intel Xeon).", "r²SCAN+rVV10 single point in our DFT code, 2 runs (123 to 138 atoms): 5,156 to 10,224 s each on 60 vCPUs (AMD EPYC, Intel Xeon).", "r²SCAN+rVV10 single points on the whole and its two parts in our DFT code, 2 runs (123 to 138 atoms): 2,001 to 3,777 s each on 60 vCPUs (AMD EPYC, Intel Xeon)."]}